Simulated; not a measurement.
{"formula": "Ba6P2O", "space_group": "P2_1/c", "property": "orbital make-up of the electronic states", "method": {"name": "r²SCAN+rVV10, with Löwdin's projections of the states", "program": "our DFT code", "known_error": "In our tests on 61 crystals, our DFT code and VASP agreed within 0.05 eV on a centre and 1 point on a share nine times in ten, but another choice of orbitals often changes a share by 10 to 60% of itself, and typically moves a centre by 0.1 eV, or by 0.3 for an early metal's d and 0.7 for a metal's p."}, "notes": ["Our DFT code projects the states on free atoms' orbitals, made orthogonal by Löwdin's method, and our own script averages over energy, so counts and shares are approximate.", "The remaining notes are on the crystal's structure and ground state.", "r²SCAN+rVV10 can give a metal moments that are too large, or that the real one lacks, and can choose the wrong order."], "caution": "The crystal's structure or ground state is in some doubt; see the notes after the results.", "values": {"filled_shells": null, "shares_at_the_fermi_level_percent": null}, "structure": {"cell": {"a": 7.218, "b": 8.489, "c": 12.725, "beta": 125.48}, "sites": [["Ba", "4e", 0.0858, 0.1939, 0.4414], ["Ba", "4e", 0.2581, 0.653, 0.4408], ["Ba", "4e", 0.3725, 0.0267, 0.2443], ["P", "4e", 0.1795, 0.1239, 0.7462], ["O", "2a", 0, 0, 0]], "relaxed_in": "r²SCAN+rVV10", "starting_structure": "a calculated one from the Alexandria database"}, "ground_state": {"method": "r²SCAN+rVV10", "program": "our DFT code", "energy_above_hull_meV_per_atom": 65, "magnetic_order": "ferromagnetic", "kind_of_order_is_decided_in_this_method": false}, "notes_on_the_results": {"notes": ["A run for this analysis departs from the ground state's: a moment differs by 0.44 μB. So one of the two isn't converged, or they are in different states. For that reason its figures, which follow, don't count as the crystal's values. Filled states per atom, of the shells that this analysis covers, with their centre, and in brackets their mean energies around the 10% and the 90% mark: Ba 5p, 5.9 electrons at −14.39 eV (−14.91 to −14.03); P 3p, 4.8 electrons at −2.29 eV (−2.78 to −1.75); O 2p, 5.3 electrons at −4.06 eV (−4.15 to −3.85). Energies are from the Fermi level, and states are counted down to −12 eV, or −17 for Ba 5p. A shell may have gaps between its marks, and a little weight in a distant band can pull either one far out.", "A run for this analysis departs from the ground state's: a moment differs by 0.44 μB. So one of the two isn't converged, or they are in different states. For that reason its figures, which follow, don't count as the crystal's values. States at the Fermi level, per eV and per atom of each element: Ba 5d 0.641, P 3p 0.110 and O 2p 0.052. So the states there are 80% Ba 5d, 5% P 3p, 1% O 2p and 15% in other orbitals. The d shell of Ba is wide enough to take in part of its neighbours' states, so its share can be too high. All the states, of both spins, per eV and atom: 0.535 at the Fermi level. Below it they average 0.331 over 0.3 eV and 0.297 over 1.5 eV, and above it 0.626 and 0.967. Within 1.5 eV of the Fermi level, and averaged over about 0.1 eV, that density is highest (1.14) at +0.85 eV. It is lowest (0.008) at the lower end of that range.", "The remaining notes are on the crystal's structure and ground state.", "The magnetic order is undecided, since the runs disagree on how the lowest states rank."]}, "run_times": {"this_property": ["Our DFT code, r²SCAN+rVV10 single point with density of states, 4 runs (18 atoms, 504-point k-mesh for the density of states, spin-polarised): from 6.2 min (100 k-points) to 11 min (336 k-points) on 16 vCPUs (Intel Xeon), summing to 38 min.", "Of these, the runs added for the analysis of the shells (methods run: r²SCAN+rVV10) used 4.7 vCPU-hours.", "Of these, the runs added for the analysis of the Fermi level (methods run: r²SCAN+rVV10) used 5.5 vCPU-hours.", "A calculation may also rest on runs that weren't added for it."]}}